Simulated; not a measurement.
{"formula": "Ag2MgGaS4", "space_group": "I-4", "property": "plasma frequency and Fermi velocity", "method": {"name": "r²SCAN", "program": "The DFT code and BoltzTraP2 26.3.1", "known_error": "In our tests on 28 metals, its plasma frequencies missed the measured ones by 13% in the median and were mostly too high, most of all in the magnets Fe and FeSn, at 1.7 and 2.6 times the measured."}, "notes": ["BoltzTraP2 interpolated the bands from 168 irreducible k-points. The sums over the Fermi surface are at 300 K, without spin–orbit coupling. The plasma frequency is Drude's, unscreened. All electrons are taken to have one mean free path λ, which isn't calculated. Correlations that make electrons heavier are left out.", "These are the figures of the magnetic order that is given, and can change much with that order."], "caution": "The crystal's structure or ground state is in some doubt; see the notes after the results.", "values": {"plasma_frequency_eV": 1.59, "rms_fermi_velocity_1e5_m_per_s": 1.65, "resistivity_times_mean_free_path_1e-16_ohm_m2": 37.0, "lowest_plasma_frequency_eV": 1.55, "highest_plasma_frequency_eV": 1.61, "resistivity_times_mean_free_path_along_best_axis_1e-16_ohm_m2": 34.0, "resistivity_times_mean_free_path_along_worst_axis_1e-16_ohm_m2": 44.9, "spin_polarisation_of_current_percent": -27}, "structure": {"cell": {"a": 5.734, "c": 10.816}, "sites": [["Ag", "2a", 0, 0, 0], ["Ag", "2c", 0, 0.5, 0.25], ["Mg", "2b", 0, 0, 0.5], ["Ga", "2d", 0, 0.5, 0.75], ["S", "8g", 0.227, 0.2637, 0.6308]], "relaxed_in": "r²SCAN", "starting_structure": "a calculated one from the Alexandria database"}, "ground_state": {"method": "r²SCAN", "program": "dft", "energy_above_hull_meV_per_atom": 89, "magnetic_order": "ferromagnetic", "kind_of_order_is_decided_in_this_method": false}, "notes_on_the_results": {"notes": ["The plasma frequency is 1.61 eV in the ab plane and 1.55 along c, with a root mean square of 1.59.", "The resistivity times λ is 34.0 × 10⁻¹⁶ Ω m² in the ab plane and 44.9 along c, with a harmonic mean of 37.0.", "The mean plasma frequency is 0.96 eV for the majority spin and 1.27 eV for the minority spin, which add in squares. In these sums the two spins have 0.32 and 0.46 states per eV and atom, with root-mean-square velocities of 1.55 and 1.72 × 10⁵ m/s. With one relaxation time, the current's spin polarisation is 27%, in favour of the minority spin.", "The remaining notes are on the crystal's structure and ground state.", "The magnetic order is undecided, since the lowest states are too close to rank with confidence. DFT often gives a metal weak moments that the real one lacks, so this one's may not be real."]}, "run_times": {"this_property": ["r²SCAN single point with band energies, 3 runs (8 atoms, 576 k-points, spin-polarised): from 24 s (bands at 67 k-points) to 66 s (bands at 320 k-points) on 16 vCPUs (AMD EPYC), summing to 2.1 min.", "BoltzTraP2, band interpolation and Boltzmann transport, 2 runs (8 atoms, 6 bands): 3 s (67 irreducible k-points) and 3 s (168 irreducible k-points) on 4 vCPUs (AMD EPYC).", "Together these used 33 vCPU-minutes."]}}